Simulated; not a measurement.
{"formula": "TiV14W", "space_group": "Cmmm", "property": "magnetic ground state among collinear orders", "method": {"name": "r²SCAN", "program": "dft", "known_error": "On metals of V to Ni other than oxides and halides in our tests, it told rightly whether a magnet has a net moment or is an antiferromagnet in 82 of 96, made strong magnets' net moments 14% too large on average, and gave moments to 13 of 22 that have no magnetic order. Its competing phases and elements may have used any of our builds. Put on one zero, their energies agreed within 0.13 meV per atom in nine of ten, but about one magnetic run in fifty ended in another state."}, "notes": ["The moments are spins alone, and a site's is that within a sphere whose radius is about 0.4 of its atom's shortest bond.", "A label such as V1 counts that element's sites, in the structure's order.", "The values with spin–orbit coupling rest on a further run, with no atom moved and the spins started along c. All the others leave it out.", "The polarisation is averaged over about 0.1 eV.", "Moments that are too large can reverse the polarisation's sign, as they do in iron.", "In our tests r²SCAN made most magnetic metals' net moments too large, a few by over half. A weak moment can be several times too large, and even a large one may not be real."], "caution": "Some of these results are doubtful; see the notes after them.", "values": {"magnetic_order": "ferrimagnetic", "kind_of_order_is_decided_in_this_method": false, "net_moment_μB_per_formula_unit": 1.38, "magnetisation_T": 0.073, "site_moments_μB": {"Ti": 0.36, "V1": 0.04, "V2": 0.76, "V3": 0.8, "V4": 0.1, "V5": -0.28, "V6": -0.15, "W": -0.12}, "spin_polarisation_at_fermi_level_percent": 5, "with_spin_orbit": {"sizes_of_spin_moments_μB": {"Ti": 0.39, "V": {"from": 0.03, "to": 0.87}}, "net_spin_moment_μB_per_formula_unit": 1.51}, "without_it_on_the_same_k_points": {"sizes_of_spin_moments_μB": {"Ti": 0.38, "V": {"from": 0.04, "to": 0.89}}, "net_spin_moment_μB_per_formula_unit": 1.3}, "list_of_orders": [{"order": "parallel spins on Ti, V2 and V3 with V5 opposed", "energy_meV_per_magnetic_atom": 0}, {"order": "spins opposed in all of the V3–V3 pairs at 3.01 Å (no moment on Ti and 0.4 to 0.8 μB on only 4/9 of the V)", "energy_meV_per_magnetic_atom": 4.6}, {"order": "no moments", "energy_meV_per_magnetic_atom": 22}]}, "structure": {"cell": {"a": 6.03, "b": 8.594, "c": 8.465}, "sites": [["Ti", "2a", 0, 0, 0], ["V", "2c", 0.5, 0, 0.5], ["V", "2d", 0, 0, 0.5], ["V", "4e", 0.25, 0.25, 0], ["V", "4f", 0.25, 0.25, 0.5], ["V", "8n", 0, 0.2457, 0.2552], ["V", "8o", 0.2552, 0, 0.2603], ["W", "2b", 0.5, 0, 0]], "relaxed_in": "r²SCAN", "starting_structure": "a calculated one from the Alexandria database"}, "ground_state": {"method": "r²SCAN", "program": "dft", "energy_above_hull_meV_per_atom": 27}, "notes_on_the_results": {"notes": ["By their coarse meshes of k-points, the list's energies can be several meV off.", "The magnetic order is undecided, since the lowest states are too close to rank with confidence. One of them has a net moment of 0.3 μB per formula unit, and the values are for another.", "This is the lowest state found from 17 collinear starts. The list's distances and energies, per magnetic atom, are from rougher runs with fewer k-points, on the structure relaxed from parallel spins. The order that ends lowest has all of V3–V5 at 2.63 Å and none of V3–V3 at 3.01 Å opposed. The atoms that count as magnetic here are 21% of the V."]}}